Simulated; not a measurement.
{"formula": "ScPO4", "space_group": "I4_1/amd", "property": "the optical frequencies, with the atoms that move in each", "method": {"name": "lattice dynamics at Γ, starting from the crystal as relaxed in PBE", "program": "our DFT code", "run_in": "PBE", "as_run": ["Our DFT code calculated the vibrations at Γ by perturbation theory in PBE, for the relaxed crystal."], "in_general": "The harmonic frequencies at the zone centre of the primitive cell are calculated in the ground state's own method and magnetic order, for a metal or an insulator. They leave out the longitudinal shift, anharmonicity and the rest of the zone, so they can't show that a crystal is stable. Against 15 or more crystals' measurements, r²SCAN's and HSE06's highest frequency was typically 2 or 3% off, more if soft. Our DFT code gives the force constants, or VASP the forces on displaced atoms, from which our own scripts take them. The scripts impose the crystal's symmetry and the acoustic sum rule, and find the modes."}, "notes": ["Our DFT code calculated the vibrations at Γ by perturbation theory in PBE, for the relaxed crystal."], "values": {"lowest_optical_vibration_at_Γ_in_cm⁻¹": 126, "highest_vibration_at_Γ_without_the_longitudinal_shift_in_cm⁻¹": 1033}, "structure": {"origin_choice": 2, "cell": {"a": 6.673, "c": 5.822}, "sites": [["Sc", "4a", 0, 0.75, 0.125], ["P", "4b", 0, 0.25, 0.375], ["O", "16h", 0, 0.0707, 0.205]], "relaxed_in": "PBE", "starting_structure": "a measured one from the Crystallography Open Database"}, "notes_on_the_results": {"notes": ["Optical vibrations at Γ in cm⁻¹, each with the element that has the largest share of its kinetic energy: 126 (100% O), 180 (×2, 87% O), 221 (×2, 54% Sc), 225 (88% Sc), 246 (×2, 67% Sc), 247 (100% O), 291 (×2, 47% O), 303 (100% O), 308 (60% Sc), 329 (65% O), 334 (×2, 99% O), 408 (100% O), 452 (100% O), 476 (×2, 72% O), 537 (100% O), 557 (×2, 77% O), 612 (59% O), 632 (69% O), 940 (×2, 58% O), 949 (100% O), 970 (100% O), 986 (×2, 60% O), 1025 (55% O), 1033 (62% O). In a polar crystal these are the transverse frequencies.", "Each element's frequency in cm⁻¹, if one of its atoms moved in every primitive cell, all in step, with the other atoms held, as a root mean square over sites and directions: Sc 258, P 702 and O 574. The root mean square of all the frequencies at Γ, with the three acoustic ones as zero, is 560 cm⁻¹."]}, "run_times": {"this_calculation": ["Our DFT code, PBE DFPT Γ-point phonons with their ground state (12 atoms, 4×4×4 k-mesh): 32 s on 4 vCPUs (AMD EPYC)."]}}